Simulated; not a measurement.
{"material": "amorphous SiO₂/largely crystalline HfO₂ with an oxide layer of 75% Te and 25% Zr", "family": "dipole layers between amorphous silica and largely crystalline hafnia", "design": {"dopant": "Te", "codopant": "Zr", "share": 25}, "added_cations_1e14_per_cm2": {"Te": 5.44, "Zr": 1.81}, "method": "Learned potentials made this structure. NEP89 quenched the two films, and PET-MAD relaxed them, and then, with every mass set to 25 u, melted the middle of the stack at 5000 K, held it at 3200 K for 4.5 ps, cooled it to 1400 K in 9 ps and then to 100 K, and relaxed it. r²SCAN at 500 eV (PAW, Γ point, dipole correction) then relaxed it for up to 12 steps, towards 0.12 eV/Å. Atoms tagged 0 stayed where the potentials put them, and those tagged 2 moved as one body. The undoped stacks' and crystalline oxides' values were calculated beforehand in the DFT code, with the same PAW files. A threshold shift is the vacuum step of a blank, which is the same stack with a layer of HfO₂, less this stack's.", "check_against_measurements": "This method missed its check: for six elements, differences between mean shifts were 0.32 V off, where 0.25 was allowed and predicting no change gives 0.44. That supports a large change's direction, and not its size. The other quantities are unchecked. No measured shift was compared for Te. No measured shift was compared for Zr.", "limits": "There is no silicon channel, gate metal or fixed charge, and the layer was put at the interface by hand. The potentials have no explicit long-range electrostatics. PET-MAD's energies favour large dipoles more than r²SCAN's do, so it probably exaggerates differences between layers. The slab's free faces can set its gap. The melt's height is fixed by an assumed volume for each oxide, which the added thickness mostly repeats.", "note": "This is one small glass. Its step scatters from glass to glass by 0.6 to 1.2 V, depending on the layer, so only the mean of many is a prediction. A state's shares are as the DFT code divides it among the atoms, and another division would give other shares.", "zero_of_the_shifts": "The blank only adds HfO₂ to HfO₂, which should shift nothing, yet its vacuum step lies 0.26 ± 0.05 V from that of the stack with no layer, for an unknown cause. So the zero of these shifts is unsure by about that much, and those from the blank were mostly more negative than the measured ones.", "threshold_shift_of_all_cells_V": {"mean": -0.697, "standard_error": 0.067, "cells": 126, "mean_from_the_stack_with_no_layer": -0.439}, "r2SCAN": {"vacuum_step_hafnia_less_silica_eV": -0.402, "slab_gap_eV": 3.183, "highest_filled_state_shares": {"Si": 0.0, "O": 0.95, "Hf": 0.05, "Te": 0.0, "Zr": 0.0}, "lowest_empty_state_shares": {"Si": 0.02, "O": 0.46, "Hf": 0.02, "Te": 0.5, "Zr": 0.0}, "threshold_shift_V": -1.531, "largest_force_left_eV_per_angstrom": 0.058, "dopants": {"Te": {"effective_coordination_number": 3.2, "oxygen_bond_angstrom": 1.921, "share_of_its_oxygens_on_Si": 0.42, "share_of_its_oxygens_on_Hf": 0.37}, "Zr": {"effective_coordination_number": 5.35, "oxygen_bond_angstrom": 2.102, "share_of_its_oxygens_on_Si": 0.0, "share_of_its_oxygens_on_Hf": 0.91}}, "Si_O_Si_bridges": 40, "oxygens_on_one_Si": 16, "O_O_bonds": 0}, "structure_from_the_learned_potentials": {"cell_angstrom": [10.5, 10.5, 30.0], "elements": "Si O O O O Si Si O O O Si O Si O O Si Si O Si Si O O O O O O O Si O O Si O O O O O O O Si O Si Si O O Si O Si O O O O Si O O O O Si O O O Si O O Si O O Si O O Si Si Si O Hf Hf O O O O O O O O Hf O Hf O O O O O Hf O Hf O Hf O O O O O Hf Hf O O Hf Hf O O O O O Hf Hf O O O O Hf Hf O O O O Hf Hf O O O O Hf Hf O O Hf Hf O Hf Hf O O O Hf O O O Te O Zr Te O O O Te O O O O Zr O Te Te O O Te O O O", "tags": "000001011011011100101010101100101100001101100101011011011110000110100100221222121111112221212121122121112212111222111122122112111222222112212211111111111111111111111111", "positions_angstrom": [[2.89, 8.423, 5.848], [7.888, 6.806, 6.196], [8.286, 2.009, 7.174], [9.665, 8.575, 5.7], [4.387, 8.602, 5.273], [1.408, 0.674, 15.466], [6.776, 9.222, 8.729], [10.213, 3.696, 9.891], [7.427, 9.4, 14.287], [8.072, 8.752, 7.866], [0.744, 0.418, 12.551], [10.341, 6.206, 10.608], [1.938, 3.24, 6.915], [7.198, 0.015, 9.563], [7.735, 5.613, 17.32], [9.397, 5.113, 9.863], [1.843, 8.073, 8.389], [3.144, 2.26, 6.435], [3.745, 4.566, 17.324], [1.388, 6.0, 6.39], [5.894, 2.054, 10.567], [4.971, 0.527, 5.683], [1.693, 7.285, 12.251], [1.742, 9.541, 5.491], [2.378, 5.54, 10.274], [8.966, 5.626, 8.384], [8.025, 4.979, 10.725], [2.33, 5.637, 14.897], [0.643, 9.047, 7.848], [0.4, 2.81, 6.611], [10.06, 2.075, 10.102], [2.182, 4.626, 6.152], [3.879, 8.236, 11.094], [1.351, 4.377, 15.126], [7.006, 9.18, 5.438], [5.868, 2.868, 6.127], [1.496, 6.551, 7.921], [10.315, 5.756, 6.092], [2.754, 8.522, 12.278], [6.245, 8.139, 9.83], [8.16, 8.385, 6.271], [7.196, 1.124, 10.734], [8.52, 1.987, 10.548], [10.125, 0.452, 6.22], [8.85, 5.644, 6.761], [2.578, 3.194, 11.265], [0.329, 9.528, 6.31], [1.666, 8.058, 9.954], [4.987, 1.571, 8.186], [1.123, 1.866, 16.584], [3.632, 8.519, 13.647], [9.874, 1.693, 7.192], [0.453, 1.416, 11.284], [7.225, 0.439, 12.19], [2.157, 7.042, 5.412], [8.134, 6.853, 12.911], [5.41, 7.764, 11.162], [4.302, 3.903, 9.484], [9.896, 10.075, 12.896], [5.635, 9.435, 7.603], [4.702, 1.822, 6.594], [6.578, 3.609, 8.489], [3.113, 8.473, 7.465], [1.368, 6.682, 10.788], [1.203, 1.218, 13.898], [1.97, 3.516, 8.5], [2.743, 4.027, 9.857], [10.328, 1.296, 8.677], [8.047, 4.34, 6.297], [5.406, 2.779, 9.213], [7.188, 3.207, 7.019], [5.518, 9.542, 5.989], [3.56, 2.059, 22.9], [0.059, 0.589, 24.293], [3.768, 9.608, 17.211], [7.055, 2.059, 22.904], [5.304, 4.546, 24.67], [5.31, 6.988, 24.72], [5.646, 8.502, 21.036], [5.311, 9.796, 24.666], [8.714, 0.775, 20.791], [4.257, 5.43, 18.638], [8.772, 8.664, 21.012], [5.433, 7.185, 19.593], [1.465, 6.996, 14.967], [0.253, 4.64, 20.619], [0.056, 4.587, 22.713], [0.054, 7.31, 22.907], [0.065, 9.838, 22.708], [0.39, 1.014, 19.445], [1.812, 9.793, 24.664], [0.225, 4.2, 16.724], [3.557, 4.588, 22.714], [3.594, 4.49, 20.582], [0.057, 2.062, 22.906], [6.894, 4.466, 20.627], [2.02, 5.844, 20.225], [3.558, 7.308, 22.91], [8.805, 4.546, 24.668], [6.982, 8.584, 18.641], [7.062, 7.306, 22.901], [1.847, 2.105, 18.556], [0.418, 8.06, 16.289], [3.555, 2.81, 19.428], [1.812, 1.735, 24.716], [3.56, 0.589, 24.291], [5.2, 1.889, 18.689], [8.804, 6.991, 24.727], [10.49, 8.574, 18.893], [2.931, 0.1, 15.628], [8.846, 3.598, 20.919], [3.564, 9.833, 22.709], [7.058, 5.84, 24.297], [8.806, 3.176, 23.195], [5.312, 3.347, 21.106], [7.269, 6.203, 19.679], [0.03, 6.151, 17.336], [0.071, 3.501, 18.888], [7.056, 0.591, 24.295], [8.807, 8.426, 23.192], [3.205, 0.657, 18.308], [1.805, 4.543, 24.668], [8.812, 9.799, 24.66], [9.941, 6.276, 20.011], [8.939, 2.138, 19.27], [1.807, 8.424, 23.192], [0.38, 9.934, 15.64], [1.603, 8.753, 20.945], [5.588, 0.27, 17.42], [5.305, 1.74, 24.723], [5.307, 3.179, 23.195], [5.31, 8.424, 23.194], [1.801, 6.985, 24.722], [7.058, 9.836, 22.712], [0.053, 5.839, 24.298], [7.088, 9.931, 20.617], [1.816, 3.414, 21.101], [1.808, 3.177, 23.193], [3.555, 5.838, 24.3], [4.769, 3.334, 17.11], [8.806, 1.739, 24.722], [7.059, 4.584, 22.713], [10.348, 9.849, 20.551], [8.904, 2.95, 17.174], [8.234, 0.36, 18.367], [5.152, 5.817, 20.969], [5.228, 9.562, 14.106], [9.2, 4.544, 15.23], [8.841, 7.002, 18.558], [8.16, 9.213, 12.56], [5.174, 3.64, 12.726], [8.891, 8.281, 16.857], [5.997, 8.6, 12.45], [7.42, 9.739, 17.086], [2.192, 4.05, 17.645], [3.045, 5.288, 13.427], [2.05, 8.412, 17.31], [5.756, 0.73, 20.153], [1.825, 7.66, 19.325], [3.86, 8.256, 18.874], [7.184, 5.368, 12.401], [7.673, 4.111, 16.235], [5.672, 6.194, 11.497], [5.156, 8.715, 15.78], [3.41, 3.417, 13.051], [1.982, 9.938, 12.121], [3.546, 5.556, 16.016], [7.007, 3.009, 19.095]]}, "structure_after_r2SCAN": {"cell_angstrom": [10.5, 10.5, 30.0], "elements": "Si O O O O Si Si O O O Si O Si O O Si Si O Si Si O O O O O O O Si O O Si O O O O O O O Si O Si Si O O Si O Si O O O O Si O O O O Si O O O Si O O Si O O Si O O Si Si Si O Hf Hf O O O O O O O O Hf O Hf O O O O O Hf O Hf O Hf O O O O O Hf Hf O O Hf Hf O O O O O Hf Hf O O O O Hf Hf O O O O Hf Hf O O O O Hf Hf O O Hf Hf O Hf Hf O O O Hf O O O Te O Zr Te O O O Te O O O O Zr O Te Te O O Te O O O", "tags": "000001011011011100101010101100101100001101100101011011011110000110100100221222121111112221212121122121112212111222111122122112111222222112212211111111111111111111111111", "positions_angstrom": [[2.89, 8.423, 5.848], [7.888, 6.806, 6.196], [8.286, 2.009, 7.174], [9.665, 8.575, 5.7], [4.387, 8.602, 5.273], [1.585, 0.415, 15.459], [6.776, 9.222, 8.729], [10.211, 3.694, 9.895], [7.47, 9.417, 14.257], [8.072, 8.752, 7.866], [0.757, 0.378, 12.551], [10.326, 6.196, 10.608], [1.938, 3.24, 6.915], [7.194, 0.03, 9.533], [8.011, 5.188, 17.21], [9.38, 5.104, 9.87], [1.843, 8.073, 8.389], [3.144, 2.26, 6.435], [3.986, 4.211, 17.237], [1.388, 6.0, 6.39], [5.879, 2.044, 10.551], [4.971, 0.527, 5.683], [1.704, 7.24, 12.248], [1.742, 9.541, 5.491], [2.364, 5.512, 10.278], [8.966, 5.626, 8.384], [8.008, 4.973, 10.727], [2.52, 5.394, 14.88], [0.643, 9.047, 7.848], [0.4, 2.81, 6.611], [10.058, 2.073, 10.113], [2.182, 4.626, 6.152], [3.88, 8.21, 11.047], [1.597, 4.084, 15.069], [7.006, 9.18, 5.438], [5.868, 2.868, 6.127], [1.496, 6.551, 7.921], [10.315, 5.756, 6.092], [2.744, 8.497, 12.218], [6.259, 8.147, 9.834], [8.16, 8.385, 6.271], [7.19, 1.128, 10.711], [8.508, 1.996, 10.512], [10.125, 0.452, 6.22], [8.85, 5.644, 6.761], [2.631, 3.138, 11.23], [0.329, 9.528, 6.31], [1.648, 8.03, 9.949], [4.987, 1.571, 8.186], [1.316, 1.581, 16.596], [3.603, 8.533, 13.584], [9.874, 1.693, 7.192], [0.432, 1.422, 11.317], [7.237, 0.454, 12.167], [2.157, 7.042, 5.412], [8.102, 6.853, 12.91], [5.418, 7.764, 11.164], [4.308, 3.922, 9.45], [9.882, 10.106, 12.938], [5.635, 9.435, 7.603], [4.702, 1.822, 6.594], [6.578, 3.609, 8.489], [3.113, 8.473, 7.465], [1.354, 6.654, 10.788], [1.335, 1.046, 13.924], [1.97, 3.516, 8.5], [2.752, 4.013, 9.851], [10.328, 1.296, 8.677], [8.047, 4.34, 6.297], [5.403, 2.785, 9.208], [7.188, 3.207, 7.019], [5.518, 9.542, 5.989], [3.806, 1.595, 22.792], [0.305, 0.125, 24.185], [3.957, 9.272, 17.212], [7.301, 1.595, 22.796], [5.55, 4.082, 24.561], [5.556, 6.524, 24.612], [5.877, 8.07, 20.942], [5.557, 9.332, 24.558], [8.937, 0.335, 20.685], [4.502, 5.076, 18.55], [9.009, 8.222, 20.861], [5.668, 6.768, 19.493], [1.658, 6.739, 14.97], [0.503, 4.241, 20.534], [0.302, 4.123, 22.604], [0.3, 6.846, 22.799], [0.31, 9.374, 22.6], [0.607, 0.625, 19.384], [2.058, 9.329, 24.556], [0.464, 3.824, 16.658], [3.803, 4.124, 22.606], [3.851, 4.102, 20.501], [0.303, 1.598, 22.798], [7.142, 4.044, 20.534], [2.272, 5.424, 20.186], [3.804, 6.844, 22.802], [9.051, 4.082, 24.56], [7.18, 8.186, 18.553], [7.308, 6.842, 22.793], [2.081, 1.789, 18.585], [0.6, 7.79, 16.297], [3.845, 2.472, 19.322], [2.058, 1.271, 24.608], [3.806, 0.125, 24.183], [5.462, 1.524, 18.625], [9.049, 6.527, 24.619], [10.715, 8.185, 18.721], [3.114, -0.153, 15.622], [9.095, 3.164, 20.821], [3.81, 9.369, 22.601], [7.304, 5.376, 24.188], [9.052, 2.712, 23.087], [5.571, 2.916, 20.996], [7.518, 5.781, 19.577], [0.285, 5.795, 17.262], [0.295, 3.127, 18.804], [7.302, 0.127, 24.187], [9.053, 7.962, 23.084], [3.396, 0.305, 18.295], [2.051, 4.079, 24.56], [9.057, 9.335, 24.552], [10.243, 5.894, 19.888], [9.191, 1.718, 19.178], [2.053, 7.96, 23.084], [0.569, 9.659, 15.61], [1.814, 8.304, 20.813], [5.8, -0.091, 17.348], [5.551, 1.276, 24.614], [5.552, 2.714, 23.086], [5.556, 7.96, 23.085], [2.047, 6.521, 24.614], [7.304, 9.372, 22.603], [0.299, 5.375, 24.19], [7.309, 9.502, 20.528], [2.045, 2.946, 20.943], [2.054, 2.713, 23.084], [3.8, 5.374, 24.192], [5.016, 2.987, 17.002], [9.051, 1.275, 24.614], [7.305, 4.12, 22.605], [10.575, 9.427, 20.44], [9.134, 2.539, 17.099], [8.485, -0.06, 18.249], [5.421, 5.394, 20.882], [5.193, 9.506, 14.122], [9.444, 4.099, 15.155], [9.069, 6.593, 18.478], [8.174, 9.254, 12.547], [5.285, 3.588, 12.641], [9.052, 7.881, 16.756], [5.98, 8.616, 12.448], [7.622, 9.339, 17.006], [2.441, 3.708, 17.594], [3.16, 5.144, 13.356], [2.272, 8.098, 17.262], [6.008, 0.326, 20.058], [2.041, 7.213, 19.212], [4.09, 7.85, 18.793], [7.176, 5.367, 12.409], [7.92, 3.679, 16.151], [5.686, 6.197, 11.492], [5.223, 8.43, 15.629], [3.539, 3.302, 12.979], [1.936, 9.885, 12.006], [3.771, 5.239, 15.952], [7.258, 2.617, 18.982]]}, "run_times": ["melt and quench of 2 cells with the learned potential PET-MAD, 64 runs (168 atoms): 2,189 to 7,628 s each on 4 vCPUs (AMD EPYC, Intel Xeon).", "r²SCAN relaxation, 128 runs (168 atoms): 124 to 956 s each on 16 vCPUs (AMD EPYC, Intel Xeon).", "HSE06 single point, 3 runs (168 atoms): 392 to 545 s each on 16 vCPUs (AMD EPYC)."]}